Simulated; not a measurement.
{"material": "amorphous SiO₂/largely crystalline HfO₂ with an oxide layer of 50% Gd and 50% Tm", "family": "dipole layers between amorphous silica and largely crystalline hafnia", "design": {"dopant": "Tm", "codopant": "Gd", "share": 50}, "added_cations_1e14_per_cm2": {"Gd": 3.63, "Tm": 3.63}, "method": "Learned potentials made this structure. NEP89 quenched the two films, and PET-MAD relaxed them, and then, with every mass set to 25 u, melted the middle of the stack at 5000 K, held it at 3200 K for 4.5 ps, cooled it to 1400 K in 9 ps and then to 100 K, and relaxed it. r²SCAN in VASP at 420 eV (PAW, Γ point, dipole correction) then relaxed it for up to 12 steps, towards 0.12 eV/Å. Atoms tagged 0 stayed where the potentials put them, and those tagged 2 moved as one body. A threshold shift is the vacuum step of a blank, which is the same stack with a layer of HfO₂, less this stack's. The learned potential is poor for open 4f shells, so it melted Y in place of Gd, and only the DFT relaxation tells the two apart. There Gd is trivalent, with its 4f electrons held in the core, so their levels are left out of the gap. The learned potential is poor for open 4f shells, so it melted Lu in place of Tm, and only the DFT relaxation tells the two apart. There Tm is trivalent, with its 4f electrons held in the core, so their levels are left out of the gap. Our DFT code has no PAW file of Eu, Gd or Yb with 4f in the core, so VASP calculated these cells. The undoped ones are our DFT code's.", "check_against_measurements": "This method missed its check: for six elements, differences between mean shifts were 0.32 V off, where 0.25 was allowed and predicting no change gives 0.44. That supports a large change's direction, and not its size. The other quantities are unchecked. Measured with Gd alone, in other stacks: about −0.35 V from a cap of unknown dose, though +0.11 V without the gate's silicon overlayer (Caraveo-Frescas et al., Applied Physics Letters, 2012). No measured shift was compared for Tm.", "limits": "There is no silicon channel, gate metal or fixed charge, and the layer was put at the interface by hand. The potentials have no explicit long-range electrostatics. PET-MAD's energies favour large dipoles more than r²SCAN's do, so it probably exaggerates differences between layers. The slab's free faces can set its gap. The melt's height is fixed by an assumed volume for each oxide, which the added thickness mostly repeats.", "note": "This is one small glass. Its step scatters from glass to glass by 0.6 to 1.2 V, depending on the layer, so only the mean of many is a prediction. A state's shares are of its weight inside VASP's PAW spheres, and another division would give other shares.", "caution": "Some of these results are doubtful; see the notes after them.", "zero_of_the_shifts": "The blank only adds HfO₂ to HfO₂, which should shift nothing, yet its vacuum step lies 0.26 ± 0.05 V from that of the stack with no layer, for an unknown cause. So the zero of these shifts is unsure by about that much, and those from the blank were mostly more negative than the measured ones.", "threshold_shift_of_all_cells_V": {"mean": -0.281, "standard_error": 0.082, "cells": 128, "mean_from_the_stack_with_no_layer": -0.016}, "r2SCAN": {"vacuum_step_hafnia_less_silica_eV": -1.88, "slab_gap_eV": 3.501, "highest_filled_state_shares": {"Si": 0.0, "O": 0.92, "Hf": 0.0, "Tm": 0.05, "Gd": 0.02}, "lowest_empty_state_shares": {"Si": 0.0, "O": 0.15, "Hf": 0.85, "Tm": 0.0, "Gd": 0.0}, "threshold_shift_V": 0.254, "largest_force_left_eV_per_angstrom": 0.079, "dopants": {"Gd": {"effective_coordination_number": 5.22, "oxygen_bond_angstrom": 2.301, "share_of_its_oxygens_on_Si": 0.53, "share_of_its_oxygens_on_Hf": 0.53}, "Tm": {"effective_coordination_number": 5.34, "oxygen_bond_angstrom": 2.21, "share_of_its_oxygens_on_Si": 0.61, "share_of_its_oxygens_on_Hf": 0.28}}, "Si_O_Si_bridges": 41, "oxygens_on_one_Si": 14, "O_O_bonds": 0}, "structure_from_the_learned_potentials": {"cell_angstrom": [10.5, 10.5, 29.0], "elements": "Si Si O O Si O O Si O Si Si Si O O O O Si Si O O O O Si O O O O O Si O Si O O O O O Si O Si O Si O O O O O O O O O Si O Si Si Si Si O Si O O O O O Si Si O O O O O O Si O O O O O O Hf O O O O O Hf O O Hf O Hf O O Hf O O O Hf Hf O Hf Hf O O Hf O O O O Hf Hf O Hf Hf Hf O O O O Hf O O O O O O O Hf O Hf Hf O O Hf O O O O Hf Hf Hf O Hf O O Tm Gd Gd Tm O O O O O Tm O Gd O O O O Gd O O Tm", "tags": "10011110111001011101001010100101101010011100011111101000111000010011101011221221211222222111112112122221121222212121111222111111212221212121112211111111111111111111", "positions_angstrom": [[6.72, 5.63, 16.478], [10.06, 7.42, 6.249], [2.42, 7.739, 7.388], [3.532, 8.116, 9.726], [10.296, 9.471, 14.262], [0.583, 3.44, 9.389], [6.022, 5.753, 9.965], [6.4, 3.985, 6.796], [5.841, 10.06, 10.657], [2.61, 1.837, 11.889], [8.071, 2.587, 11.383], [7.18, 6.887, 5.943], [9.618, 8.591, 7.301], [2.186, 1.324, 13.374], [2.889, 2.609, 8.312], [0.693, 9.542, 9.962], [0.428, 3.776, 10.948], [7.354, 4.946, 9.468], [6.654, 5.325, 5.853], [0.129, 5.346, 11.112], [2.307, 5.9, 5.592], [6.117, 7.909, 5.212], [4.86, 5.215, 10.994], [0.992, 3.598, 6.786], [4.008, 4.27, 10.002], [8.722, 7.001, 5.383], [9.677, 7.803, 11.197], [6.251, 1.048, 8.36], [8.091, 9.01, 7.666], [5.764, 6.9, 15.944], [3.432, 8.661, 8.238], [2.134, 1.01, 10.559], [5.657, 0.464, 13.175], [0.709, 1.144, 8.233], [7.398, 3.666, 10.424], [4.889, 4.062, 7.365], [9.273, 6.255, 11.168], [2.571, 5.163, 8.066], [4.986, 8.916, 5.837], [1.743, 7.895, 11.732], [1.602, 0.193, 9.253], [0.062, 9.786, 12.646], [0.806, 8.001, 5.345], [0.138, 6.085, 7.01], [6.625, 2.439, 6.215], [6.381, 8.565, 13.008], [7.854, 1.184, 10.626], [8.279, 5.865, 12.406], [4.138, 2.211, 11.836], [8.571, 5.957, 9.726], [3.301, 7.917, 11.302], [2.778, 10.134, 8.231], [0.414, 8.811, 11.399], [1.266, 2.675, 8.121], [3.678, 4.028, 8.432], [6.469, 0.862, 6.735], [4.061, 6.517, 11.597], [5.489, 9.7, 12.208], [7.506, 2.772, 12.87], [7.447, 4.266, 7.995], [7.717, 10.283, 6.679], [4.834, 8.659, 7.444], [3.55, 8.438, 5.151], [6.914, 0.261, 9.677], [1.484, 5.181, 6.84], [7.299, 7.582, 7.429], [5.439, 4.681, 12.422], [7.865, 9.555, 9.153], [9.655, 2.975, 11.612], [5.354, 0.035, 5.81], [3.97, 9.122, 12.128], [2.321, 7.546, 5.773], [2.79, 7.7, 20.195], [10.236, 1.125, 19.709], [3.754, 4.346, 23.798], [6.199, 7.84, 23.846], [1.379, 1.78, 17.089], [6.519, 6.088, 22.034], [7.636, 0.84, 22.314], [3.54, 6.345, 18.011], [3.798, 6.085, 21.838], [6.472, 1.808, 15.224], [5.353, 8.229, 19.481], [9.053, 9.588, 21.837], [7.636, 4.339, 22.32], [9.007, 7.84, 23.794], [3.753, 0.841, 23.789], [2.387, 7.837, 22.315], [6.194, 0.836, 23.839], [1.385, 6.512, 14.746], [5.12, 0.405, 19.759], [3.312, 6.961, 14.481], [8.597, 2.55, 19.542], [5.055, 4.592, 19.872], [9.0, 0.842, 23.79], [7.538, 5.328, 15.07], [3.887, 7.862, 16.19], [10.301, 6.088, 23.423], [10.494, 6.567, 18.93], [2.387, 4.339, 22.32], [5.052, 9.586, 23.417], [6.518, 2.59, 22.031], [1.273, 9.589, 22.036], [6.357, 2.169, 17.165], [3.291, 9.135, 17.79], [6.198, 4.335, 23.849], [0.987, 9.233, 19.147], [9.046, 2.593, 21.837], [5.05, 6.086, 23.425], [2.384, 0.84, 22.318], [3.797, 2.596, 21.839], [8.677, 6.133, 19.482], [7.639, 7.838, 22.319], [4.6, 2.584, 19.772], [1.268, 6.087, 22.028], [0.385, 5.064, 13.732], [7.616, 6.027, 17.768], [8.003, 7.932, 20.166], [1.249, 2.314, 19.001], [9.005, 4.346, 23.795], [3.8, 9.586, 21.833], [1.267, 2.588, 22.028], [2.557, 0.961, 20.146], [6.527, 2.574, 19.166], [2.743, 3.62, 19.302], [7.981, 4.415, 20.248], [1.619, 7.519, 18.416], [7.826, 0.574, 20.225], [10.3, 9.587, 23.424], [4.472, 6.433, 19.804], [0.949, 7.836, 23.845], [0.943, 0.84, 23.847], [5.049, 2.588, 23.424], [1.856, 4.851, 15.851], [0.948, 4.336, 23.846], [8.628, 9.586, 18.204], [3.756, 7.839, 23.788], [3.525, 9.718, 19.656], [10.298, 2.589, 23.422], [9.685, 9.733, 19.798], [6.342, 0.068, 17.28], [6.728, 9.745, 19.062], [6.523, 9.587, 22.026], [9.046, 6.09, 21.837], [5.348, 2.61, 13.484], [2.851, 0.682, 15.533], [6.336, 6.458, 13.474], [1.502, 3.332, 14.305], [8.879, 10.113, 14.831], [1.697, 3.289, 11.856], [5.799, 4.31, 16.759], [3.598, 2.8, 15.077], [10.267, 3.601, 19.066], [8.929, 4.181, 13.87], [4.349, 2.18, 17.767], [3.512, 4.118, 17.021], [10.066, 2.676, 14.86], [1.754, 7.586, 16.451], [0.856, 10.276, 15.228], [4.384, 9.574, 15.364], [6.611, 10.154, 15.005], [8.412, 2.146, 17.512], [10.426, 7.871, 14.398], [9.864, 1.15, 16.231]]}, "structure_after_r2SCAN": {"cell_angstrom": [10.5, 10.5, 29.0], "elements": "Si Si O O Si O O Si O Si Si Si O O O O Si Si O O O O Si O O O O O Si O Si O O O O O Si O Si O Si O O O O O O O O O Si O Si Si Si Si O Si O O O O O Si Si O O O O O O Si O O O O O O Hf O O O O O Hf O O Hf O Hf O O Hf O O O Hf Hf O Hf Hf O O Hf O O O O Hf Hf O Hf Hf Hf O O O O Hf O O O O O O O Hf O Hf Hf O O Hf O O O O Hf Hf Hf O Hf O O Tm Gd Gd Tm O O O O O Tm O Gd O O O O Gd O O Tm", "tags": "10011110111001011101001010100101101010011100011111101000111000010011101011221221211222222111112112122221121222212121111222111111212221212121112211111111111111111111", "positions_angstrom": [[7.042, 5.532, 16.351], [10.06, 7.42, 6.249], [2.42, 7.739, 7.388], [3.6, 8.088, 9.702], [10.586, 9.356, 14.182], [0.61, 3.442, 9.384], [6.132, 5.752, 9.98], [6.4, 3.985, 6.796], [5.837, 10.065, 10.609], [2.75, 1.788, 11.802], [8.18, 2.554, 11.325], [7.18, 6.887, 5.943], [9.618, 8.591, 7.301], [2.425, 1.254, 13.305], [2.889, 2.609, 8.312], [0.736, 9.482, 9.902], [0.548, 3.758, 10.95], [7.448, 4.939, 9.459], [6.654, 5.325, 5.853], [0.283, 5.335, 11.094], [2.307, 5.9, 5.592], [6.117, 7.909, 5.212], [4.947, 5.184, 10.961], [0.992, 3.598, 6.786], [4.067, 4.276, 9.973], [8.722, 7.001, 5.383], [9.747, 7.768, 11.17], [6.251, 1.048, 8.36], [8.091, 9.01, 7.666], [6.057, 6.786, 15.847], [3.432, 8.661, 8.238], [2.161, 0.962, 10.532], [5.682, 0.396, 13.131], [0.709, 1.144, 8.233], [7.506, 3.646, 10.393], [4.889, 4.062, 7.365], [9.404, 6.207, 11.117], [2.571, 5.163, 8.066], [4.986, 8.916, 5.837], [1.819, 7.802, 11.665], [1.602, 0.178, 9.23], [0.25, 9.738, 12.581], [0.806, 8.001, 5.345], [0.138, 6.085, 7.01], [6.625, 2.439, 6.215], [6.536, 8.525, 12.857], [7.924, 1.156, 10.576], [8.429, 5.763, 12.34], [4.275, 2.164, 11.669], [8.706, 5.907, 9.672], [3.378, 7.854, 11.268], [2.778, 10.134, 8.231], [0.51, 8.743, 11.334], [1.266, 2.675, 8.121], [3.678, 4.028, 8.432], [6.469, 0.862, 6.735], [4.148, 6.468, 11.562], [5.548, 9.639, 12.149], [7.62, 2.71, 12.811], [7.447, 4.266, 7.995], [7.717, 10.283, 6.679], [4.834, 8.659, 7.444], [3.55, 8.438, 5.151], [6.93, 0.258, 9.658], [1.484, 5.181, 6.84], [7.299, 7.582, 7.429], [5.532, 4.613, 12.368], [7.872, 9.54, 9.15], [9.76, 2.957, 11.593], [5.354, 0.035, 5.81], [4.037, 9.045, 12.122], [2.321, 7.546, 5.773], [3.188, 7.583, 19.966], [10.585, 0.972, 19.348], [4.198, 4.196, 23.543], [6.643, 7.691, 23.591], [1.744, 1.753, 16.904], [6.963, 5.939, 21.779], [8.079, 0.691, 22.059], [3.876, 6.267, 17.795], [4.242, 5.936, 21.583], [6.701, 1.72, 15.069], [5.761, 8.094, 19.221], [9.496, 9.438, 21.582], [8.08, 4.19, 22.065], [9.45, 7.691, 23.54], [4.196, 0.692, 23.534], [2.831, 7.688, 22.061], [6.638, 0.686, 23.584], [1.662, 6.378, 14.612], [5.502, 0.266, 19.55], [3.616, 6.751, 14.336], [8.95, 2.417, 19.309], [5.402, 4.477, 19.52], [9.444, 0.693, 23.535], [7.828, 5.26, 14.946], [4.185, 7.706, 16.007], [10.744, 5.939, 23.168], [10.883, 6.417, 18.703], [2.831, 4.19, 22.065], [5.496, 9.437, 23.162], [6.962, 2.441, 21.777], [1.716, 9.44, 21.781], [6.682, 2.097, 16.98], [3.63, 9.021, 17.588], [6.642, 4.186, 23.594], [1.332, 9.093, 18.934], [9.49, 2.444, 21.583], [5.493, 5.937, 23.17], [2.828, 0.691, 22.063], [4.241, 2.447, 21.584], [9.092, 5.976, 19.281], [8.083, 7.688, 22.064], [4.978, 2.45, 19.568], [1.712, 5.938, 21.774], [0.6, 4.921, 13.692], [7.965, 5.918, 17.621], [8.464, 7.81, 19.922], [1.603, 2.216, 18.832], [9.448, 4.196, 23.54], [4.244, 9.436, 21.578], [1.711, 2.439, 21.773], [2.936, 0.814, 19.92], [6.887, 2.424, 19.001], [3.062, 3.517, 19.267], [8.356, 4.273, 20.023], [1.978, 7.399, 18.211], [8.228, 0.428, 19.991], [10.743, 9.438, 23.17], [4.861, 6.316, 19.553], [1.393, 7.687, 23.59], [1.387, 0.691, 23.592], [5.493, 2.439, 23.169], [2.086, 4.782, 15.796], [1.391, 4.187, 23.591], [8.99, 9.513, 17.917], [4.2, 7.69, 23.533], [3.908, 9.591, 19.429], [10.742, 2.44, 23.167], [10.028, 9.575, 19.529], [6.657, -0.009, 17.099], [7.086, 9.64, 18.822], [6.967, 9.438, 21.771], [9.49, 5.941, 21.582], [5.466, 2.546, 13.37], [3.2, 0.546, 15.391], [6.5, 6.392, 13.375], [1.699, 3.195, 14.321], [9.182, 9.981, 14.772], [1.823, 3.226, 11.816], [6.141, 4.194, 16.617], [3.874, 2.756, 14.963], [10.618, 3.488, 18.881], [9.141, 4.024, 13.789], [4.681, 2.064, 17.612], [3.821, 4.039, 16.894], [10.262, 2.504, 14.794], [2.069, 7.51, 16.259], [1.176, 10.137, 15.132], [4.704, 9.392, 15.204], [6.905, 10.056, 14.834], [8.708, 2.088, 17.311], [10.727, 7.755, 14.277], [10.175, 0.957, 16.192]]}, "notes_on_the_results": {"known_limit": "Where our DFT code holds a lanthanide's 4f shell in the core, it uses pslibrary's PAW files with an added f projector. That projector was set by agreement with VASP, so a repeat in VASP isn't wholly independent. "}, "run_times": ["melt and quench of 2 cells with the learned potential PET-MAD, 64 runs (164 atoms): 3,252 to 5,712 s each on 4 vCPUs (AMD EPYC, Intel Xeon).", "r²SCAN relaxation in VASP, 128 runs (164 atoms): 1,380 to 11,804 s each on 16 vCPUs (AMD EPYC, Intel Xeon).", "HSE06 single point in VASP, 4 runs (164 atoms): 1,364 to 2,276 s each on 16 vCPUs (AMD EPYC)."]}